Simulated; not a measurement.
{"formula": "Y2Ag2Te3S", "space_group": "Cm", "property": "infrared spectrum", "method": {"name": "r²SCAN+rVV10, from the harmonic vibrations at Γ and the Born charges, with the response to a field in r²SCAN", "program": "dft", "known_error": "In our tests of r²SCAN on 200 measured infrared and Raman lines of 41 crystals, half of the frequencies were within 1.6% and nine in ten within 7%, soft ones worst, but no intensity was compared with a measurement."}, "notes": ["By symmetry, the optical modes are 12A′ + 9A″, seen in both Raman and infrared spectra.", "Only a few kinds of bond are examined in naming a mode's motion, so it may also stretch others.", "The lines are at their harmonic, transverse frequencies. Stability away from Γ wasn't calculated. Intensities are areas, averaged over directions and for a mole of the formula as it's written. A relative one has the largest as 100. Brackets give the direction of the field that is absorbed. Only the main shares of the kinetic energy are given.", "The values leave out spin–orbit coupling.", "The remaining notes are on the crystal's structure and ground state.", "r²SCAN+rVV10 puts Cu's and Ag's filled d levels too high, so such a compound's gap is typically 0.6 to 1.1 eV too narrow, and can close."], "structure": {"cell": {"a": 9.534, "b": 10.272, "c": 4.444, "beta": 91.06}, "sites": [["Ag", "4b", 0, 0.2463, 0], ["Y", "2a", 0.2503, 0, 0.1701], ["Y", "2a", 0.7044, 0, 0.7439], ["Te", "2a", 0.9336, 0, 0.2515], ["Te", "4b", 0.247, 0.2061, 0.677], ["S", "2a", 0.5349, 0, 0.2274]], "relaxed_in": "r²SCAN+rVV10", "starting_structure": "a calculated one from the Open Quantum Materials Database"}, "values": {"infrared_active_lines": 21, "strongest_line_cm-1": 268, "its_intensity_km_per_mol": 624, "total_intensity_km_per_mol": 2764, "highest_polar_longitudinal_frequency_cm-1": 299, "lines": [{"frequency_cm-1": 29, "symmetry": "A″ (∥ b)", "relative_intensity": 0, "raman_active": true, "kinetic_energy": "Ag 83%"}, {"frequency_cm-1": 41, "symmetry": "A″ (∥ b)", "relative_intensity": 0, "raman_active": true, "kinetic_energy": "Te 45%, Ag 41%"}, {"frequency_cm-1": 47, "symmetry": "A′ (⊥ b)", "relative_intensity": 0, "raman_active": true, "kinetic_energy": "Ag 43%, Te 29%, Y 25%"}, {"frequency_cm-1": 48, "symmetry": "A′ (⊥ b)", "relative_intensity": 3, "raman_active": true, "kinetic_energy": "Ag 60%, Te 20%, Y 18%"}, {"frequency_cm-1": 73, "symmetry": "A″ (∥ b)", "relative_intensity": 0, "raman_active": true, "kinetic_energy": "Ag 64%, Te 35%"}, {"frequency_cm-1": 74, "symmetry": "A′ (⊥ b)", "relative_intensity": 0, "raman_active": true, "kinetic_energy": "Y 43%, Te 37%, Ag 16%"}, {"frequency_cm-1": 87, "symmetry": "A′ (⊥ b)", "relative_intensity": 0, "raman_active": true, "kinetic_energy": "Ag 68%, Y 22%", "motion": "stretches Ag–Te"}, {"frequency_cm-1": 93, "symmetry": "A″ (∥ b)", "relative_intensity": 7, "raman_active": true, "kinetic_energy": "Te 44%, S 27%, Ag 26%", "motion": "stretches Ag–Te"}, {"frequency_cm-1": 115, "symmetry": "A′ (⊥ b)", "relative_intensity": 24, "raman_active": true, "kinetic_energy": "Te 53%, Y 35%"}, {"frequency_cm-1": 121, "symmetry": "A″ (∥ b)", "relative_intensity": 5, "raman_active": true, "kinetic_energy": "Te 69%, Ag 25%", "motion": "stretches Ag–Te"}, {"frequency_cm-1": 124, "symmetry": "A″ (∥ b)", "relative_intensity": 30, "raman_active": true, "kinetic_energy": "Te 59%, Ag 23%, Y 16%", "motion": "stretches Ag–Te"}, {"frequency_cm-1": 127, "symmetry": "A′ (⊥ b)", "relative_intensity": 27, "raman_active": true, "kinetic_energy": "Te 56%, Ag 36%", "motion": "stretches Ag–Te"}, {"frequency_cm-1": 133, "symmetry": "A′ (⊥ b)", "relative_intensity": 1, "raman_active": true, "kinetic_energy": "Te 87%"}, {"frequency_cm-1": 139, "symmetry": "A″ (∥ b)", "relative_intensity": 44, "raman_active": true, "kinetic_energy": "S 49%, Te 36%"}, {"frequency_cm-1": 142, "symmetry": "A′ (⊥ b)", "relative_intensity": 49, "raman_active": true, "kinetic_energy": "Y 56%, Te 42%"}, {"frequency_cm-1": 157, "symmetry": "A″ (∥ b)", "relative_intensity": 7, "raman_active": true, "kinetic_energy": "Y 64%, Te 20%"}, {"frequency_cm-1": 158, "symmetry": "A′ (⊥ b)", "relative_intensity": 4, "raman_active": true, "kinetic_energy": "Y 90%"}, {"frequency_cm-1": 159, "symmetry": "A′ (⊥ b)", "relative_intensity": 36, "raman_active": true, "kinetic_energy": "Te 69%, Y 28%"}, {"frequency_cm-1": 168, "symmetry": "A″ (∥ b)", "relative_intensity": 33, "raman_active": true, "kinetic_energy": "Y 62%, Te 32%"}, {"frequency_cm-1": 229, "symmetry": "A′ (⊥ b)", "relative_intensity": 70, "raman_active": true, "kinetic_energy": "S 81%, Y 18%", "motion": "stretches Y–S"}, {"frequency_cm-1": 268, "symmetry": "A′ (⊥ b)", "relative_intensity": 100, "raman_active": true, "kinetic_energy": "S 91%", "motion": "stretches Y–S"}]}, "ground_state": {"method": "r²SCAN+rVV10", "program": "dft", "energy_above_hull_meV_per_atom": 49, "magnetic_order": "none"}, "notes_on_the_results": {"notes": ["The Born charges, as means over directions and each element's atoms, are 1.03 for Ag, 4.34 for Y, −2.52 for Te and −3.20 for S. A line's dipole needn't follow from the mean Born charges, since their principal values run from −3.42 to −1.55 for Te and from −4.14 to −2.29 for S."]}, "run_times": {"this_property": ["r²SCAN+rVV10 finite-difference Γ-point phonons with their ground state (8 atoms, 120 k-points): 2.9 min on 16 vCPUs (Intel Xeon).", "r²SCAN DFPT permittivity and Born charges with their ground state (8 atoms, 120 k-points, 490-point k-mesh for the density and further k-points of its own for the field's response): 61 s on 16 vCPUs (AMD EPYC).", "Together these used 62 vCPU-minutes."]}}